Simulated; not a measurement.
{"formula": "Zr2TiSn", "space_group": "P4/mmm", "property": "magnetic ordering temperature, exchange couplings and magnons", "method": {"name": "r²SCAN linear response, with a classical Monte Carlo", "program": "The DFT code and UppASD 6.0.2"}, "notes": ["The spins are turned slightly, with all the electrons free to relax, and the energy is mapped on E = −Σ J e·e over pairs of unit vectors, so a positive J favours parallel spins.", "The model leaves out anisotropy, which can hold a collinear order against a small gain.", "The Curie–Weiss temperature is much rougher than an ordering temperature, and can have the wrong sign where couplings compete.", "A coupling's neighbours are the number of such pairs that an atom of its first site has, on average.", "The values leave out spin–orbit coupling.", "The remaining notes are on the crystal's structure and ground state.", "r²SCAN can give a metal moments that are too large, or that the real one lacks, and can choose the wrong order."], "caution": "Some of these results are doubtful; see the notes after them.", "structure": {"cell": {"a": 4.505, "c": 4.197}, "sites": [["Zr", "2e", 0, 0.5, 0.5], ["Ti", "1a", 0, 0, 0], ["Sn", "1c", 0.5, 0.5, 0]], "relaxed_in": "r²SCAN", "starting_structure": "a calculated one from the Alexandria database"}, "values": {"neel_temperature_K": null, "mean_field_temperature_K": null, "curie_weiss_temperature_K": -564, "model_keeps_the_order": false, "magnon_bandwidth_meV": null, "mean_spins_with_what_they_induce_μB": {"Ti": 2.23}, "chief_couplings": [{"pair": "Ti–Ti", "distance_Å": 4.2, "neighbours": 2, "spins": "opposed", "J_meV": -2.6}, {"pair": "Ti–Ti", "distance_Å": 4.5, "neighbours": 4, "spins": "opposed", "J_meV": -8.4}, {"pair": "Ti–Ti", "distance_Å": 6.16, "neighbours": 8, "spins": "parallel", "J_meV": -2.6}, {"pair": "Ti–Ti", "distance_Å": 6.37, "neighbours": 4, "spins": "parallel", "J_meV": -16.3}, {"pair": "Ti–Ti", "distance_Å": 7.63, "neighbours": 8, "spins": "opposed", "J_meV": -3.5}, {"pair": "Ti–Ti", "distance_Å": 9.01, "neighbours": 4, "spins": "parallel", "J_meV": -2.9}, {"pair": "Ti–Ti", "distance_Å": 10.91, "neighbours": 16, "spins": "parallel", "J_meV": 1.1}]}, "ground_state": {"method": "r²SCAN", "program": "dft", "energy_above_hull_meV_per_atom": 68, "magnetic_order": "antiferromagnetic"}, "notes_on_the_results": {"notes": ["With all its spins parallel, the crystal lies 36 meV per spin above this order in r²SCAN, which is far less than in the model. So its spins don't follow the model, and none of these values can be relied on.", "In this calculation it is a metal.", "All of one atom's couplings add up to: Ti +9.65 meV. In such a sum each counts as positive where it favours this order. The model fades them out between 12 and 24 Å, and each sum is of the faded ones, though the chief couplings are given whole. Couplings that aren't listed change these sums markedly. In the model, parallel spins lie 78 meV per spin above this order, with the structure held.", "Cooled in UppASD, the model ends in a spiral or canted state, 33 meV per spin below this order. That gain is 87.1% of the cooled state's energy. In that state the Ti–Ti pairs at 4.50 Å that are opposed in this order have a mean cosine of 0.00, and the Ti–Ti pairs at 6.37 Å that are parallel in this order have a mean cosine of −1.00.", "In a classical Monte Carlo (UppASD) the cooled state orders at 193 K, against 290 K in mean field. Since that state isn't the collinear order that was calculated, neither of its temperatures is given as a value. Couplings from small turns may not hold so far from the calculated order, so they suggest only that turning some spins would lower it.", "The response is on a k-mesh of 512 points, with a smearing of 0.1 eV.", "A metal's distant couplings converge slowly. In our test on 142 metals of up to 16 atoms, by the force theorem, a k-mesh 1.5 times as fine, with the couplings faded out by 36 Å, changed the mean-field temperature by a median 1%. It changed those stiffnesses and magnon speeds that we would give as values by a median 3%, and one in ten by over 14%, and it reversed the order's stability against small turns in 9 of the metals."]}, "run_times": {"this_property": ["r²SCAN single point (8 atoms, 5×5×5 k-mesh, spin-polarised, light settings): 9 s on 4 vCPUs (AMD EPYC).", "r²SCAN single point with exchange couplings (8 atoms, 8×8×8 k-mesh, spin-polarised): 14 min on 8 vCPUs (Intel Xeon).", "UppASD, classical Heisenberg Monte Carlo temperature scan with the model's ground state (2 spins and 674 couplings per cell, supercells of some thousands of spins): 7.2 min on 2 vCPUs (AMD EPYC).", "Together these used 2.1 vCPU-hours."]}}